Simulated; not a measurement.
{"formula": "CoICl", "space_group": "Pna2_1", "property": "effective masses", "method": {"name": "r²SCAN+U+rVV10 without spin–orbit coupling or phonons, as the bare bands' conductivity masses, averaged over each edge's carriers at 300 K", "program": "The DFT code and BoltzTraP2 26.3.1"}, "notes": ["A carrier's mass is the harmonic mean over directions.", "The distance to the next band is the least at one k-point, among the states within 0.1 eV of the edge.", "Spin–orbit coupling on its heavy atoms can change the masses markedly.", "The moments are held in their order, which a real crystal may have lost at 300 K. Another order, even of nearly the same energy, can halve or double a heavy mass.", "These masses can depend strongly on the U, and with the same U two codes differed by a quarter in one of our tests. Real carriers in such a crystal may hop as small polarons, which are left out.", "The remaining notes are on the crystal's structure and ground state.", "In our tests on five chlorides and bromides, the gap in r²SCAN with a U was up to 1.5 eV too narrow.", "r²SCAN+U+rVV10 can choose the wrong magnetic order, or give one to a crystal that really has none."], "caution": "Some of these results are doubtful; see the notes after them.", "values": {"electron_mass_mₑ": 5.4, "electron_masses_by_direction_mₑ": {"along c": 2.4, "along b": 9.9, "along a": 30}, "electron_density_of_states_mass_mₑ": 6.3, "effective_density_of_conduction_states_at_300_K_per_cm3": 3.9e+20, "conduction_bottom_at": "Γ", "distance_to_the_next_conduction_band_of_its_spin_eV": 0.0, "hole_mass_mₑ": 2.9, "hole_masses_by_direction_mₑ": {"along a": 2.1, "along c": 2.9, "along b": 4.4}, "hole_density_of_states_mass_mₑ": 3.6, "effective_density_of_valence_states_at_300_K_per_cm3": 1.7e+20, "valence_top_at": "Γ", "distance_to_the_next_valence_band_of_its_spin_eV": 0.08}, "structure": {"cell": {"a": 6.678, "b": 8.245, "c": 6.686}, "sites": [["Co", "4a", 0.0885, 0.1387, 0], ["I", "4a", 0.0935, 0.1254, 0.3902], ["Cl", "4a", 0.0874, 0.641, 0.3886]], "relaxed_in": "r²SCAN+U+rVV10 (U = 2.3 eV on Co)", "starting_structure": "a calculated one, made by putting other elements into a structure from the Materials Project or the Crystallography Open Database and relaxing it with the learned potential PET-OMat"}, "ground_state": {"method": "r²SCAN+U+rVV10", "program": "dft", "energy_above_hull_meV_per_atom": 59, "magnetic_order": "antiferromagnetic"}, "notes_on_the_results": {"on_the_method": {"known_error": "We have no test on magnets or on bands as narrow as its electrons', whose masses depend strongly on the functional and the U, and whose real carriers often hop as small polarons."}}, "run_times": {"this_property": ["r²SCAN+U+rVV10 single point with band energies, 6 runs (12 atoms, 96 k-points, spin-polarised): from 41 s (bands at 48 k-points) to 2.3 min (bands at 320 k-points) on 16 vCPUs, summing to 8.3 min.", "BoltzTraP2, band interpolation and Boltzmann transport (12 atoms, 16 bands, 618 irreducible k-points): 24 s on 4 vCPUs (Intel Xeon).", "Together these used 2.2 vCPU-hours."]}}